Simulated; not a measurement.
{"property": "binding of a point defect to a dislocation", "host": "InP", "host_structure": "zinc-blende", "dislocation": "Lomer edge dislocation", "burgers_vector": "1/2⟨110⟩, 4.18 Å long", "line": "⟨110⟩", "glide_plane": "{001}", "core": "In core", "form": "5/7 ring (rings as seen along the line)", "defect": "Mg in place of In", "series": ["Substitutes for In, and its vacancy, at the Lomer edge dislocation (In core) in InP, by defect", "Mg in place of In at the dislocations of InP, by dislocation"], "definition": "The defect's energy in the perfect crystal less that at its best place found at the core, each over the same cell without it, so that a positive value means attraction. The defect is defined by the atoms added and removed, and may take any shape. The main value has the Fermi level at the middle of each method's own gap, and on each side the charge that HSE06 makes stable there, among those found. The cores' own bands keep their filling.", "cell": "A periodic cell of 560 atoms, 16.7 Å long along the line, has two straight dislocations of opposite sign. Each lies 21 Å from the nearest other, and the cell was strained to cancel its mean stress, except along the line. The two cores are chemically unlike, and can carry opposite charges, which shifts each one's electrostatic potential. One dislocation takes the defect.", "method": "Plane-wave PAW DFT in our DFT code, at 0 K, with no vibrations or spin–orbit coupling. Every run has a cutoff of 330 eV (the middle of its fade, and below the program's default for many elements) and Gaussian smearing of 0.01 eV. r²SCAN relaxed the structures, at its own lattice. The values in HSE06 and a dielectric-dependent r²SCAN hybrid (10.3% exact exchange, which is 1/ε∞ in r²SCAN) are single points on those. Each supercell's energy follows our DFT code's search for lower electronic states, magnetic ones included. The reference is a perfect supercell of 576 atoms with the same length along the line. Forces are under 0.02 eV/Å, at the k-point (¼, ¼, ¼). Charged cells have Kumagai and Oba's correction, with r²SCAN's static permittivity (a mean of 12.7), and the two cells are aligned by the potential at the atoms farthest from the cores. A charge counts only where our own test finds its carriers bound to the defect, and not spread through the cell or along a core. A carrier that only a hybrid's own relaxation would trap is missed.", "search": "At the core the learned potential PET-MAD made 54 relaxations, from unlike sites and from random leaps. At each charge of the main search another learned potential relaxed 32 starts. DFT relaxed 30 structures: the lowest of those and some sites picked for their strain or bonding, and at other charges its own lowest and some with a bond opened. The perfect crystal was searched likewise, with 3 in DFT.", "known_errors": "This kind of calculation missed its small check against measurements. In Si, r²SCAN binds neutral O 44% and neutral B 90% more strongly than measured, and neutral Au 53% more weakly, though measurements average over sites. A weaker check of sites, mostly against images of nitride alloys, passed with 9 of 10: in eight cases in GaN, AlN and diamond (four from one experiment) r²SCAN puts the solute on the observed side of the core, as its size alone would, and in GaN it picks the dislocation that gathers more Al, but not the one that gathers more Mg. Binding energies in other hosts, and the charge levels, are unchecked. In 15 repeats, a cell with 1.8 times the atoms changed r²SCAN's binding by 0.025 eV (3%) on average, and by up to 0.08 eV (20%) for a charged dopant in GaAs. In 5, a longer line changed it by 0.016 eV (1%) on average. In 29 random cases, two searches from different seeds, one twice as wide and neither with exchanges of atoms, gave main values within 0.05 eV in 25. For a vacancy and an interstitial in SiC they differed by 0.6 and 0.7 eV (19 and 66%). In 6 cases the energy at some charge differed by over 0.1 eV, so the other charges and the levels are less sure. On 67 bindings in 14 semiconductors, r²SCAN in VASP differed by 0.024 eV (2%) on average, and at most by 0.18 eV (43%), for Cu in InP. That leaves out five in which VASP ended in another spin state, and those in which it gave no value. In 58 tests of r²SCAN, PBEsol and RPBE on small cells, these settings gave forces within 0.5% of those at 600 eV with the default cores.", "doubts": ["A charged defect's binding here includes the electrostatic potential of a charged line, which depends on the distance to the other core, and in a real crystal on its screening.", "Some of these results are doubtful; see the notes after them."], "charge": {"at_the_core": 1, "in_the_perfect_crystal": -1}, "binding_energy_eV": {"r²SCAN": 0.06, "HSE06": 0.31, "dielectric-dependent r²SCAN hybrid": 0.13}, "agreement": "All find attraction. They span 0.25 eV, or 150% of their mean size.", "by_charge": {"+3": {"r²SCAN at the core": "4 P at 2.55–2.78 Å, 0.0 μB, but not stable while the clean core is neutral, so the core itself may hold these carriers", "r²SCAN in the perfect crystal": "not calculated"}, "+2": {"r²SCAN at the core": "4 P at 2.55–2.78 Å, 1.0 μB, but not stable while the clean core is neutral, so the core itself may hold these carriers", "r²SCAN in the perfect crystal": "not calculated"}, "+1": {"r²SCAN at the core": "4 P at 2.54–2.78 Å, 0.0 μB", "r²SCAN in the perfect crystal": "leaves holes in a band"}, "0": {"r²SCAN at the core": "4 P at 2.55–2.79 Å, 1.0 μB", "r²SCAN in the perfect crystal": "leaves holes in a band"}, "−1": {"r²SCAN at the core": "4 P at 2.49–2.64 Å, 0.0 μB", "r²SCAN in the perfect crystal": "4 P at 2.53 Å, 0.0 μB", "binding_eV": {"r²SCAN": 0.09, "HSE06": 0.1}}}, "charge_levels": {"about": "Transitions between the charges that count, in eV above the perfect crystal's valence edge, so with no shallow, hydrogen-like ones. HSE06 has only the charges that r²SCAN makes stable, or nearly so, in or near its gap, at the core or in the crystal. The core's are given only within the window in which the clean core stays neutral, as judged by the clean array's bands and by opening a bond to trap two carriers.", "r²SCAN": {"crystal's_gap": 1.03, "in_the_perfect_crystal": "none found", "window": [0.37, 0.61], "at_the_core": {"+1/0": 0.48, "0/−1": 0.51}, "binding_eV_with_the_Fermi_level_at_the_window's_ends": [0.35, 0.09]}, "HSE06": {"crystal's_gap": 1.36, "in_the_perfect_crystal": "none found", "window": [0.59, 0.91], "at_the_core": {"+1/−1": 0.79}, "binding_eV_with_the_Fermi_level_at_the_window's_ends": [0.49, 0.1]}}, "by_place": {"about": "r²SCAN's binding at each unlike place that it relaxed, with the charge −1 there and in the perfect crystal. It leaves out 2 where the defect didn't hold that charge or the other dislocation changed, which may be lower. ", "columns": ["x from the core's middle (Å)", "y", "the clean site's volume (% over the crystal's)", "nearest atoms", "binding (eV)"], "rows": [[-9.4, -1.6, 0.7, "4 P at 2.49–2.64 Å", 0.09], [-2.5, 1.2, 9.2, "4 P at 2.55–2.81 Å", 0.06], [0.0, 4.0, 9.9, "4 P at 2.62–2.66 Å", 0.05], [10.4, 7.4, -0.2, "4 P at 2.49–2.55 Å", 0.03, "between the dislocations"], [5.2, -1.6, 0.0, "4 P at 2.49–2.64 Å", -0.02], [0.0, -4.9, -9.2, "4 P at 2.45–2.48 Å", -0.68]]}, "structures_in_r²SCAN": {"about": "Of the main states. Atoms are given in Å from the guest, with z along the line, and at the core y normal to {001}. The crystal's nearest neighbours are 2.56 Å apart. A Löwdin charge depends on its basis, and suits only a comparison of the two places.", "clean_core": {"period_ang": 4.18, "in_8.35_ang_of_line": {"rings_of_3_4_5_or_7_atoms": {"5": 4, "7": 4}, "atoms_without_their_four_usual_neighbours": {"In bonded to 1 In and 3 P": 4}}, "shortest_and_longest_bonds_ang": {"In–P": [2.47, 2.79], "In–In": [2.74, 2.74]}, "least_and_greatest_bond_angle_deg": [99, 133]}, "at_the_core": {"ang_from_the_core's_middle": 2.7, "side": "away from the extra half-plane (stretched)", "clean_site's_Voronoi_volume_percent_over_the_crystal's": 9.2, "clean_site's_neighbours": {"P": 4}, "electron's_potential_energy_at_the_clean_site_over_the_far_atoms'_eV": 0.03, "nearest_atoms": "4 P at 2.54–2.78 Å", "ang_off_its_site": 0.08, "host_atoms_that_moved_over_0.3_bonds": 0, "Lowdin_charge_e": 1.42, "moment_added_to_the_cell_muB": 0.0, "charge_correction_eV": 0.05, "atoms": ["Mg 0.00 0.00 0.00", "P -0.69 -1.38 2.02", "P -2.07 1.53 -0.04", "P -0.67 -1.37 -2.08", "P 2.51 1.19 -0.03", "In 1.04 -3.17 2.11", "In -0.11 -0.05 4.12", "In -1.93 3.05 2.01", "In 0.48 -3.53 -2.14", "In -1.93 3.05 -2.08", "In -0.09 -0.05 -4.22", "In 2.48 2.78 2.04", "In 2.48 2.78 -2.10", "In -4.32 0.19 -0.02", "In -2.85 -2.85 2.09", "In -2.92 -2.85 -2.12"]}, "in_the_perfect_crystal": {"nearest_atoms": "4 P at 2.53 Å", "ang_off_its_site": 0.01, "host_atoms_that_moved_over_0.3_bonds": 0, "Lowdin_charge_e": 1.43, "moment_added_to_the_cell_muB": 0.0, "charge_correction_eV": 0.05, "atoms": ["Mg 0.00 0.00 0.00", "P 1.19 -0.84 2.06", "P 1.19 -0.84 -2.06", "P -2.38 -0.84 0.00", "P 0.00 2.53 0.00", "In -2.42 -3.37 0.00", "In 0.03 -0.01 4.15", "In -3.60 -0.02 2.06", "In -3.60 -0.01 -2.06", "In 1.21 -3.37 2.10", "In 1.21 -3.37 -2.10", "In 0.03 -0.01 -4.15", "In -1.18 3.41 -2.05", "In -1.18 3.41 2.06", "In 3.58 -0.02 -2.10", "In 3.58 -0.01 2.10", "In 2.37 3.41 0.00"]}}, "notes_on_the_results": {"doubts": ["Atoms over two bonds from the defect moved by up to 0.6 Å, so the core has shifted or been rebuilt, and the value holds for one defect in each 17 Å of line.", "So whatever happens over about 5 Å from a core may owe more to the cell than to a lone dislocation."]}, "run_times": ["r²SCAN relaxation of the host alone in the dipole's cell, with a search for lower electronic states, in our DFT code (560 atoms): 52 s on one H200.", "a search of a defect's sites and shapes, with the learned potential PET-MAD, 2 runs (560 to 576 atoms): 186 to 211 s each on 16 vCPUs (AMD EPYC).", "r²SCAN relaxation of the defect in the dipole's cell, with a search for lower electronic states, in our DFT code, 30 runs (560 atoms): 49 to 146 s each on one H100.", "relaxations with a learned potential, and not DFT, 8 runs (560 to 576 atoms): 3 to 11 s each on one shared H100.", "r²SCAN relaxation of the host after the guest has left, in the dipole's cell, with a search for lower electronic states, in our DFT code, 3 runs (560 atoms): 68 to 87 s each on one H100.", "HSE06 single point of the defect in the dipole's cell, with a search for lower electronic states, in our DFT code, 6 runs (560 atoms): 119 to 130 s each on one H100.", "HSE06 single point of the host alone in the dipole's cell, with a search for lower electronic states, in our DFT code (560 atoms): 99 s on one H200.", "r²SCAN relaxation of carriers that the clean core traps, in the dipole's cell, with a search for lower electronic states, in our DFT code (560 atoms): 52 s on one H200.", "HSE06 single point of carriers that the clean core traps, in the dipole's cell, with a search for lower electronic states, in our DFT code (560 atoms): 107 s on one H100.", "r²SCAN relaxation of carriers that the clean core traps, in the dipole's cell, with a search for lower electronic states, in our DFT code (560 atoms): 63 s on one H100.", "dielectric-dependent r²SCAN hybrid single point of the defect in the dipole's cell, with a search for lower electronic states, in our DFT code (560 atoms): 149 s on one H100.", "dielectric-dependent r²SCAN hybrid single point of the host alone in the dipole's cell, with a search for lower electronic states, in our DFT code (560 atoms): 132 s on one H200.", "r²SCAN relaxation of the host alone in the perfect supercell, with a search for lower electronic states, in our DFT code (576 atoms): 46 s on one H100.", "r²SCAN relaxation of the defect in the perfect supercell, with a search for lower electronic states, in our DFT code, 3 runs (576 atoms): 54 to 100 s each on one H100.", "HSE06 single point of the defect in the perfect supercell, with a search for lower electronic states, in our DFT code (576 atoms): 132 s on one H100.", "HSE06 single point of the host alone in the perfect supercell, with a search for lower electronic states, in our DFT code (576 atoms): 111 s on one H200.", "dielectric-dependent r²SCAN hybrid single point of the defect in the perfect supercell, with a search for lower electronic states, in our DFT code (576 atoms): 166 s on one H100.", "dielectric-dependent r²SCAN hybrid single point of the host alone in the perfect supercell, with a search for lower electronic states, in our DFT code (576 atoms): 148 s on one H200."]}